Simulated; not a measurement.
{"material": "amorphous SiO₂/largely crystalline HfO₂ with an oxide layer of 50% Al and 50% Po", "family": "dipole layers between amorphous silica and largely crystalline hafnia", "design": {"dopant": "Al", "codopant": "Po", "share": 50}, "added_cations_1e14_per_cm2": {"Al": 3.63, "Po": 3.63}, "method": "Learned potentials made this structure. NEP89 quenched the two films, and PET-MAD relaxed them, and then, with every mass set to 25 u, melted the middle of the stack at 5000 K, held it at 3200 K for 4.5 ps, cooled it to 1400 K in 9 ps and then to 100 K, and relaxed it. r²SCAN at 500 eV (PAW, Γ point, dipole correction) then relaxed it for up to 12 steps, towards 0.12 eV/Å. Atoms tagged 0 stayed where the potentials put them, and those tagged 2 moved as one body. The undoped stacks' and crystalline oxides' values were calculated beforehand in the DFT code, with the same PAW files. A threshold shift is the vacuum step of a blank, which is the same stack with a layer of HfO₂, less this stack's.", "check_against_measurements": "This method missed its check: for six elements, differences between mean shifts were 0.32 V off, where 0.25 was allowed and predicting no change gives 0.44. That supports a large change's direction, and not its size. The other quantities are unchecked. Measured with Al alone, in other stacks: +40 mV for each 10¹⁴/cm² (Suarez-Segovia et al., IEEE Electron Device Letters), and +0.12 V for 0.56 nm of its oxide (Zheng et al., IEEE Transactions on Electron Devices, 2022). No measured shift was compared for Po.", "limits": "There is no silicon channel, gate metal or fixed charge, and the layer was put at the interface by hand. The potentials have no explicit long-range electrostatics. PET-MAD's energies favour large dipoles more than r²SCAN's do, so it probably exaggerates differences between layers. The slab's free faces can set its gap. The melt's height is fixed by an assumed volume for each oxide, which the added thickness mostly repeats.", "note": "This is one small glass. Its step scatters from glass to glass by 0.6 to 1.2 V, depending on the layer, so only the mean of many is a prediction. A state's shares are as the DFT code divides it among the atoms, and another division would give other shares.", "zero_of_the_shifts": "The blank only adds HfO₂ to HfO₂, which should shift nothing, yet its vacuum step lies 0.26 ± 0.05 V from that of the stack with no layer, for an unknown cause. So the zero of these shifts is unsure by about that much, and those from the blank were mostly more negative than the measured ones.", "threshold_shift_of_all_cells_V": {"mean": -0.625, "standard_error": 0.078, "cells": 123, "mean_from_the_stack_with_no_layer": -0.358}, "r2SCAN": {"vacuum_step_hafnia_less_silica_eV": -0.976, "slab_gap_eV": 3.209, "highest_filled_state_shares": {"O": 0.89, "Si": 0.02, "Hf": 0.02, "Po": 0.07, "Al": 0.0}, "lowest_empty_state_shares": {"O": 0.49, "Si": 0.02, "Hf": 0.02, "Po": 0.47, "Al": 0.0}, "threshold_shift_V": -1.023, "largest_force_left_eV_per_angstrom": 0.203, "dopants": {"Al": {"effective_coordination_number": 4.0, "oxygen_bond_angstrom": 1.79, "share_of_its_oxygens_on_Si": 0.07, "share_of_its_oxygens_on_Hf": 0.8}, "Po": {"effective_coordination_number": 3.32, "oxygen_bond_angstrom": 2.042, "share_of_its_oxygens_on_Si": 0.46, "share_of_its_oxygens_on_Hf": 0.46}}, "Si_O_Si_bridges": 43, "oxygens_on_one_Si": 10, "O_O_bonds": 0}, "HSE06_on_that_structure": {"vacuum_step_hafnia_less_silica_eV": -1.016, "slab_gap_eV": 4.109}, "structure_from_the_learned_potentials": {"cell_angstrom": [10.5, 10.5, 29.0], "elements": "O O O O Si O O Si O O O Si O O Si O O Si O O O O O O O O O O Si O Si O Si O O Si O Si O O O O Si O Si O O Si O O Si Si Si O O Si O O O O O Si Si O Si Si O Si Si Si O O O O O O O O O O O Hf Hf O Hf Hf O O O O O O O O O O O O O Hf O Hf O Hf O O O Hf O O O O Hf O O O O O Hf O Hf O Hf Hf Hf Hf Hf Hf Hf Hf O O O Hf Hf O O Hf O O O Hf O Hf O Po O Al Po Al O O O O O Po Po O O O O Al O O O Al", "tags": "1011110101001111001100110100100110001000100101010101011100000001010010011121111122212121112221212222221212111222111122121121111121221222222211121111111111111111111111", "positions_angstrom": [[1.269, 2.148, 9.585], [8.316, 8.392, 5.396], [4.218, 4.926, 9.455], [2.198, 0.967, 11.735], [1.604, 2.387, 11.148], [2.26, 1.205, 14.799], [6.318, 6.711, 5.217], [4.206, 3.532, 10.274], [1.421, 1.264, 5.471], [6.097, 0.807, 10.353], [6.534, 1.057, 5.896], [5.37, 5.598, 5.909], [3.829, 10.018, 9.972], [4.945, 7.962, 11.212], [9.973, 8.8, 13.181], [1.92, 3.696, 19.339], [9.181, 1.003, 5.537], [1.27, 0.757, 8.768], [4.403, 3.136, 15.435], [7.948, 2.102, 11.6], [0.269, 9.429, 5.672], [5.67, 9.144, 5.704], [9.876, 7.73, 11.958], [3.383, 7.438, 9.182], [2.613, 5.385, 7.512], [7.408, 7.034, 11.754], [7.86, 4.992, 8.073], [8.038, 2.604, 7.254], [5.582, 6.694, 15.302], [3.978, 0.631, 5.672], [2.709, 4.539, 6.128], [9.242, 6.248, 9.916], [3.645, 8.476, 10.432], [3.137, 3.019, 6.425], [5.168, 0.045, 7.969], [8.206, 8.943, 8.296], [1.022, 10.059, 9.816], [0.126, 0.5, 6.055], [1.202, 4.577, 5.536], [2.591, 0.856, 7.841], [0.176, 2.721, 11.842], [9.595, 8.329, 7.717], [6.825, 8.054, 5.978], [4.116, 6.662, 16.002], [2.78, 1.459, 6.34], [4.182, 2.185, 9.339], [8.992, 4.563, 5.734], [8.731, 7.423, 10.857], [10.44, 6.802, 5.743], [5.607, 3.371, 11.103], [10.389, 5.257, 6.216], [1.469, 10.036, 11.399], [3.793, 6.082, 8.353], [0.236, 10.019, 12.432], [9.314, 3.608, 9.801], [6.321, 1.932, 11.531], [3.939, 5.173, 5.24], [8.042, 10.459, 7.73], [7.034, 8.044, 7.607], [0.086, 0.824, 7.667], [4.993, 6.322, 7.309], [9.786, 8.22, 6.102], [7.77, 4.099, 6.724], [8.282, 8.71, 9.91], [9.235, 4.966, 8.943], [4.798, 0.674, 9.388], [6.305, 4.276, 6.065], [5.329, 0.082, 6.346], [9.164, 3.206, 11.376], [7.97, 1.132, 6.619], [10.423, 5.112, 7.851], [2.395, 8.684, 11.499], [9.875, 1.011, 15.919], [9.833, 1.867, 18.516], [5.767, 7.078, 23.729], [5.09, 7.074, 20.036], [9.999, 3.665, 20.214], [7.102, 3.439, 19.909], [4.535, 0.084, 20.052], [9.808, 7.156, 20.015], [8.529, 1.827, 21.966], [1.809, 8.824, 23.355], [4.396, 0.075, 22.256], [4.911, 0.136, 15.503], [9.643, 3.577, 22.256], [8.653, 3.7, 18.66], [5.807, 5.321, 21.773], [10.14, 5.313, 18.201], [7.724, 10.065, 16.635], [9.15, 5.356, 14.567], [8.208, 7.073, 23.781], [2.957, 0.074, 23.78], [3.28, 5.325, 21.967], [7.648, 2.558, 14.654], [0.516, 7.076, 23.727], [0.991, 3.543, 15.919], [5.767, 3.574, 23.73], [0.559, 8.823, 21.77], [2.957, 3.574, 23.783], [1.808, 5.324, 23.355], [8.208, 0.074, 23.779], [7.061, 8.823, 23.356], [10.148, 9.339, 17.866], [1.809, 1.822, 23.355], [2.426, 9.066, 17.196], [0.557, 5.325, 21.769], [7.703, 8.44, 18.876], [5.806, 5.165, 19.642], [7.495, 1.898, 17.799], [3.28, 1.826, 21.966], [8.531, 8.824, 21.966], [8.528, 5.326, 21.965], [0.696, 8.811, 19.595], [5.368, 6.697, 13.62], [6.231, 8.183, 15.419], [8.532, 9.052, 13.893], [8.208, 3.576, 23.783], [5.807, 1.816, 21.773], [4.146, 1.507, 14.401], [0.557, 1.816, 21.771], [5.958, 8.905, 19.662], [6.544, 5.499, 15.673], [7.06, 1.823, 23.357], [8.601, 0.169, 18.557], [3.362, 0.083, 18.21], [0.916, 5.422, 19.728], [0.934, 1.936, 19.601], [10.309, 5.122, 16.125], [4.394, 3.576, 22.259], [5.864, 1.895, 19.606], [2.957, 7.074, 23.78], [5.808, 8.822, 21.773], [4.476, 1.86, 18.043], [9.646, 0.075, 22.254], [7.06, 5.324, 23.357], [3.28, 8.824, 21.966], [0.517, 3.576, 23.725], [4.395, 7.076, 22.256], [5.767, 0.076, 23.729], [0.516, 0.075, 23.727], [4.984, 4.741, 17.893], [9.319, 8.962, 15.991], [4.632, 3.521, 20.223], [9.645, 7.075, 22.254], [8.899, 3.718, 16.673], [3.489, 3.576, 17.227], [5.131, 9.406, 17.864], [6.03, 9.634, 16.363], [7.477, 4.462, 13.932], [8.698, 6.968, 18.525], [1.847, 7.156, 19.53], [9.061, 7.194, 16.761], [0.307, 8.479, 14.572], [7.067, 0.238, 19.841], [5.467, 1.455, 12.825], [2.506, 7.926, 15.53], [6.248, 8.327, 12.781], [7.623, 5.602, 18.826], [1.923, 1.502, 17.562], [1.918, 0.006, 19.634], [2.851, 3.45, 11.232], [1.018, 1.761, 15.943], [8.74, 4.491, 12.2], [1.403, 6.443, 16.183], [9.849, 10.416, 20.189], [8.432, 2.086, 16.146]]}, "structure_after_r2SCAN": {"cell_angstrom": [10.5, 10.5, 29.0], "elements": "O O O O Si O O Si O O O Si O O Si O O Si O O O O O O O O O O Si O Si O Si O O Si O Si O O O O Si O Si O O Si O O Si Si Si O O Si O O O O O Si Si O Si Si O Si Si Si O O O O O O O O O O O Hf Hf O Hf Hf O O O O O O O O O O O O O Hf O Hf O Hf O O O Hf O O O O Hf O O O O O Hf O Hf O Hf Hf Hf Hf Hf Hf Hf Hf O O O Hf Hf O O Hf O O O Hf O Hf O Po O Al Po Al O O O O O Po Po O O O O Al O O O Al", "tags": "1011110101001111001100110100100110001000100101010101011100000001010010011121111122212121112221212222221212111222111122121121111121221222222211121111111111111111111111", "positions_angstrom": [[1.264, 2.143, 9.591], [8.316, 8.392, 5.396], [4.237, 4.941, 9.459], [2.265, 0.988, 11.7], [1.628, 2.398, 11.146], [2.357, 1.429, 14.724], [6.318, 6.711, 5.217], [4.225, 3.547, 10.27], [1.421, 1.264, 5.471], [6.117, 0.827, 10.344], [6.534, 1.057, 5.896], [5.37, 5.598, 5.909], [3.834, 10.056, 9.955], [5.058, 8.056, 11.124], [10.046, 8.868, 13.131], [2.165, 3.994, 19.218], [9.181, 1.003, 5.537], [1.27, 0.757, 8.768], [4.524, 3.36, 15.371], [7.986, 2.116, 11.581], [0.269, 9.429, 5.672], [5.67, 9.144, 5.704], [9.949, 7.768, 11.925], [3.404, 7.445, 9.18], [2.613, 5.385, 7.512], [7.474, 7.104, 11.794], [7.86, 4.992, 8.073], [8.038, 2.604, 7.254], [5.729, 7.033, 15.286], [3.978, 0.631, 5.672], [2.709, 4.539, 6.128], [9.243, 6.258, 9.904], [3.698, 8.505, 10.401], [3.137, 3.019, 6.425], [5.168, 0.045, 7.969], [8.206, 8.943, 8.296], [1.074, 10.04, 9.797], [0.126, 0.5, 6.055], [1.202, 4.577, 5.536], [2.591, 0.856, 7.841], [0.209, 2.742, 11.852], [9.595, 8.329, 7.717], [6.825, 8.054, 5.978], [4.301, 7.066, 16.067], [2.78, 1.459, 6.34], [4.207, 2.211, 9.32], [8.992, 4.563, 5.734], [8.781, 7.444, 10.853], [10.44, 6.802, 5.743], [5.613, 3.375, 11.12], [10.389, 5.257, 6.216], [1.552, 10.052, 11.367], [3.793, 6.082, 8.353], [0.296, 10.073, 12.361], [9.339, 3.612, 9.797], [6.364, 1.95, 11.522], [3.939, 5.173, 5.24], [8.042, 10.459, 7.73], [7.034, 8.044, 7.607], [0.086, 0.824, 7.667], [4.993, 6.322, 7.309], [9.786, 8.22, 6.102], [7.77, 4.099, 6.724], [8.293, 8.727, 9.914], [9.235, 4.966, 8.943], [4.814, 0.701, 9.38], [6.305, 4.276, 6.065], [5.329, 0.082, 6.346], [9.199, 3.223, 11.377], [7.97, 1.132, 6.619], [10.423, 5.112, 7.851], [2.48, 8.706, 11.505], [10.025, 1.33, 15.863], [10.062, 2.175, 18.424], [6.037, 7.382, 23.638], [5.329, 7.375, 19.955], [10.256, 3.96, 20.121], [7.345, 3.745, 19.845], [4.79, 0.392, 19.968], [10.063, 7.459, 19.902], [8.8, 2.131, 21.876], [2.08, 9.128, 23.265], [4.666, 0.379, 22.166], [4.912, 0.341, 15.559], [9.914, 3.881, 22.165], [8.878, 3.999, 18.595], [6.078, 5.626, 21.682], [10.346, 5.58, 18.117], [7.872, 10.395, 16.539], [9.328, 5.606, 14.444], [8.479, 7.377, 23.691], [3.227, 0.378, 23.689], [3.551, 5.629, 21.877], [7.73, 2.831, 14.623], [0.786, 7.381, 23.637], [1.175, 3.824, 15.847], [6.037, 3.878, 23.64], [0.829, 9.127, 21.68], [3.228, 3.878, 23.693], [2.079, 5.628, 23.265], [8.478, 0.378, 23.689], [7.332, 9.128, 23.266], [10.322, 9.578, 17.73], [2.08, 2.126, 23.265], [2.556, 9.293, 17.336], [0.828, 5.629, 21.679], [7.929, 8.728, 18.773], [6.029, 5.473, 19.551], [7.696, 2.194, 17.748], [3.55, 2.13, 21.876], [8.802, 9.128, 21.876], [8.799, 5.63, 21.875], [0.971, 9.106, 19.461], [5.38, 7.051, 13.631], [6.448, 8.49, 15.369], [8.597, 9.181, 13.787], [8.478, 3.88, 23.692], [6.078, 2.12, 21.683], [4.244, 1.716, 14.388], [0.827, 2.12, 21.681], [6.206, 9.2, 19.594], [6.67, 5.811, 15.6], [7.33, 2.127, 23.267], [8.841, 0.464, 18.472], [3.608, 0.386, 18.162], [1.149, 5.714, 19.638], [1.158, 2.232, 19.518], [10.475, 5.387, 16.038], [4.665, 3.88, 22.169], [6.117, 2.197, 19.53], [3.228, 7.378, 23.69], [6.078, 9.126, 21.682], [4.695, 2.169, 17.975], [9.916, 0.38, 22.164], [7.33, 5.628, 23.267], [3.55, 9.129, 21.876], [0.787, 3.88, 23.635], [4.666, 7.38, 22.166], [6.038, 0.38, 23.638], [0.786, 0.379, 23.637], [5.18, 5.036, 17.815], [9.393, 9.165, 15.905], [4.878, 3.815, 20.124], [9.916, 7.379, 22.164], [9.048, 4.016, 16.582], [3.686, 3.847, 17.202], [5.328, 9.666, 17.822], [6.185, 9.923, 16.315], [7.609, 4.72, 13.924], [8.924, 7.256, 18.462], [2.098, 7.429, 19.486], [9.217, 7.404, 16.678], [0.388, 8.622, 14.528], [7.323, 0.527, 19.762], [5.561, 1.423, 12.826], [2.658, 8.213, 15.641], [6.328, 8.513, 12.642], [7.847, 5.902, 18.762], [2.143, 1.8, 17.481], [2.163, 0.32, 19.578], [2.868, 3.469, 11.217], [1.172, 2.042, 15.9], [8.769, 4.522, 12.162], [1.61, 6.682, 16.215], [10.118, 10.713, 20.068], [8.576, 2.368, 16.088]]}, "run_times": ["melt and quench of 2 cells with the learned potential PET-MAD, 64 runs (166 atoms): 2,505 to 5,119 s each on 4 vCPUs (AMD EPYC, Intel Xeon).", "r²SCAN relaxation, 127 runs (166 atoms): 404 to 3,787 s each on 16 vCPUs (AMD EPYC, Intel Xeon).", "HSE06 single point, 4 runs (166 atoms): 652 to 1,815 s each on 16 vCPUs (AMD EPYC, Intel Xeon)."]}